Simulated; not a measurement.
{"material": "amorphous SiO₂/largely crystalline HfO₂ with an oxide layer of 50% Sc and 50% Te", "family": "dipole layers between amorphous silica and largely crystalline hafnia", "design": {"dopant": "Sc", "codopant": "Te", "share": 50}, "added_cations_1e14_per_cm2": {"Sc": 3.63, "Te": 3.63}, "method": "Learned potentials made this structure. NEP89 quenched the two films, and PET-MAD relaxed them, and then, with every mass set to 25 u, melted the middle of the stack at 5000 K, held it at 3200 K for 4.5 ps, cooled it to 1400 K in 9 ps and then to 100 K, and relaxed it. r²SCAN at 500 eV (PAW, Γ point, dipole correction) then relaxed it for up to 12 steps, towards 0.12 eV/Å. Atoms tagged 0 stayed where the potentials put them, and those tagged 2 moved as one body. The undoped stacks' and crystalline oxides' values were calculated beforehand in the DFT code, with the same PAW files. A threshold shift is the vacuum step of a blank, which is the same stack with a layer of HfO₂, less this stack's.", "check_against_measurements": "This method missed its check: for six elements, differences between mean shifts were 0.32 V off, where 0.25 was allowed and predicting no change gives 0.44. That supports a large change's direction, and not its size. The other quantities are unchecked. Measured with Sc alone, in other stacks: −0.05 V for a whole film of its oxide, with fixed charge taken out (Adachi et al., ECS Transactions 11(4), 157, 2007). No measured shift was compared for Te.", "limits": "There is no silicon channel, gate metal or fixed charge, and the layer was put at the interface by hand. The potentials have no explicit long-range electrostatics. PET-MAD's energies favour large dipoles more than r²SCAN's do, so it probably exaggerates differences between layers. The slab's free faces can set its gap. The melt's height is fixed by an assumed volume for each oxide, which the added thickness mostly repeats.", "note": "This is one small glass. Its step scatters from glass to glass by 0.6 to 1.2 V, depending on the layer, so only the mean of many is a prediction. A state's shares are as the DFT code divides it among the atoms, and another division would give other shares.", "zero_of_the_shifts": "The blank only adds HfO₂ to HfO₂, which should shift nothing, yet its vacuum step lies 0.26 ± 0.05 V from that of the stack with no layer, for an unknown cause. So the zero of these shifts is unsure by about that much, and those from the blank were mostly more negative than the measured ones.", "threshold_shift_of_all_cells_V": {"mean": -0.511, "standard_error": 0.065, "cells": 126, "mean_from_the_stack_with_no_layer": -0.248}, "r2SCAN": {"vacuum_step_hafnia_less_silica_eV": 0.009, "slab_gap_eV": 3.276, "highest_filled_state_shares": {"O": 0.77, "Si": 0.0, "Hf": 0.03, "Te": 0.19, "Sc": 0.01}, "lowest_empty_state_shares": {"O": 0.36, "Si": 0.0, "Hf": 0.04, "Te": 0.31, "Sc": 0.29}, "threshold_shift_V": -1.602, "largest_force_left_eV_per_angstrom": 0.082, "dopants": {"Sc": {"effective_coordination_number": 4.26, "oxygen_bond_angstrom": 2.032, "share_of_its_oxygens_on_Si": 0.38, "share_of_its_oxygens_on_Hf": 0.44}, "Te": {"effective_coordination_number": 3.08, "oxygen_bond_angstrom": 1.9, "share_of_its_oxygens_on_Si": 0.0, "share_of_its_oxygens_on_Hf": 0.55}}, "Si_O_Si_bridges": 45, "oxygens_on_one_Si": 6, "O_O_bonds": 0}, "structure_from_the_learned_potentials": {"cell_angstrom": [10.5, 10.5, 29.0], "elements": "O O O Si O O Si O O Si Si Si O O Si Si O Si O Si O Si Si Si O O Si O Si O O O Si Si O O Si O O Si O O Si O O O O O O O O O O Si O Si Si O O Si O O O O O O O O Si O O O O O O O Hf Hf Hf Hf Hf Hf O Hf O Hf O O O O Hf O Hf O O O Hf O O Hf O O O O O O Hf Hf O O O O Hf Hf O O O O O O O O O O Hf O O O O O Hf Hf Hf Hf O Hf O Hf O O O O O Hf O Te O O Te O O Sc O O Te Sc O Sc O O O O O Sc Te O", "tags": "1001000010000011101111011111001000101000010000101111001100011000011101012112222121111112122211222211221111112121212121112122212122112222121212211111111111111111111111", "positions_angstrom": [[1.119, 10.395, 12.524], [1.394, 6.51, 7.278], [8.62, 4.161, 5.021], [0.63, 6.616, 10.833], [8.257, 10.079, 8.56], [5.277, 7.773, 5.493], [3.845, 8.242, 6.06], [9.301, 0.424, 6.459], [5.093, 8.335, 10.066], [4.896, 7.31, 8.771], [1.675, 0.043, 8.646], [8.517, 4.153, 8.149], [9.757, 8.275, 7.192], [2.667, 0.768, 7.609], [8.229, 9.467, 10.118], [6.954, 1.708, 10.859], [6.293, 3.601, 14.631], [6.628, 7.547, 6.346], [4.272, 5.962, 9.474], [2.495, 0.19, 11.702], [4.014, 2.257, 9.747], [5.526, 9.497, 14.288], [4.367, 3.67, 6.064], [4.655, 8.368, 11.66], [7.966, 7.823, 10.284], [9.736, 6.065, 11.485], [8.247, 6.196, 10.705], [1.085, 7.963, 11.597], [2.022, 5.938, 5.896], [6.277, 7.185, 7.913], [5.753, 8.789, 12.785], [3.202, 4.806, 5.929], [3.911, 0.792, 6.599], [8.727, 9.536, 7.11], [6.547, 2.342, 9.407], [3.847, 7.892, 7.664], [0.11, 9.159, 12.124], [3.892, 2.138, 5.641], [4.679, 3.568, 7.653], [0.535, 7.675, 7.999], [0.061, 2.708, 6.19], [5.642, 2.224, 11.826], [7.195, 4.681, 5.691], [7.486, 8.92, 6.279], [1.434, 8.998, 8.242], [0.747, 5.16, 5.179], [3.162, 7.242, 19.816], [3.81, 9.864, 5.818], [0.085, 7.016, 9.375], [7.207, 0.1, 10.801], [5.021, 8.284, 15.281], [3.028, 1.692, 12.079], [7.202, 4.192, 7.229], [10.064, 4.243, 5.84], [7.171, 5.659, 11.777], [3.556, 5.682, 10.927], [5.148, 2.332, 8.581], [7.341, 6.294, 5.63], [0.371, 0.977, 8.445], [4.11, 2.616, 11.31], [2.155, 0.16, 10.144], [2.702, 7.331, 5.306], [9.688, 4.899, 7.292], [8.979, 2.593, 8.265], [5.714, 4.137, 5.213], [1.925, 5.644, 10.793], [3.995, 4.223, 11.54], [8.293, 5.106, 9.463], [9.943, 1.676, 7.314], [4.033, 6.872, 11.924], [5.21, 1.019, 7.595], [3.542, 9.509, 11.925], [9.943, 0.852, 23.979], [6.496, 9.789, 20.282], [3.222, 3.286, 14.875], [1.194, 3.246, 21.963], [2.946, 4.663, 22.444], [1.194, 2.0, 23.551], [8.2, 7.245, 23.554], [9.923, 5.435, 18.408], [6.446, 4.664, 22.444], [8.213, 2.901, 19.825], [4.631, 4.669, 18.475], [8.02, 8.438, 19.836], [9.004, 0.966, 13.598], [10.13, 6.759, 14.835], [1.682, 9.175, 17.939], [8.205, 8.494, 21.972], [6.819, 5.879, 16.565], [1.196, 5.773, 22.164], [9.947, 9.909, 22.457], [1.197, 8.495, 21.971], [1.233, 2.894, 19.744], [5.668, 1.806, 16.905], [9.95, 8.541, 23.934], [2.945, 8.543, 23.927], [8.195, 1.998, 23.549], [2.943, 3.296, 23.919], [9.939, 9.17, 20.237], [6.481, 5.753, 18.75], [9.944, 3.294, 23.924], [4.694, 0.525, 22.16], [9.823, 0.222, 16.226], [8.422, 6.766, 18.743], [6.268, 1.954, 19.719], [0.9, 7.961, 15.605], [4.757, 8.562, 19.752], [2.8, 5.683, 18.682], [4.697, 5.777, 22.156], [9.814, 4.411, 20.18], [6.443, 3.294, 23.915], [2.873, 4.458, 20.373], [2.943, 9.911, 22.453], [6.655, 7.951, 16.47], [2.95, 6.1, 23.972], [6.528, 4.406, 20.328], [8.197, 0.521, 22.165], [9.974, 1.849, 20.094], [0.727, 1.998, 17.835], [3.025, 2.026, 19.61], [2.945, 0.855, 23.975], [8.06, 2.624, 11.587], [1.193, 0.523, 22.166], [4.692, 3.251, 21.961], [6.445, 9.912, 22.453], [8.06, 4.162, 18.145], [6.447, 6.101, 23.972], [4.721, 9.885, 18.247], [8.201, 3.246, 21.963], [8.198, 5.774, 22.16], [6.315, 0.521, 18.257], [4.599, 3.15, 19.882], [4.694, 2.001, 23.545], [4.698, 7.247, 23.551], [9.946, 6.099, 23.977], [9.947, 4.661, 22.449], [6.95, 9.747, 15.076], [1.197, 7.246, 23.555], [0.791, 6.76, 19.01], [6.448, 8.543, 23.924], [2.972, 9.658, 20.398], [4.696, 8.499, 21.968], [6.443, 0.854, 23.973], [1.394, 8.503, 19.868], [1.019, 5.282, 14.193], [2.558, 8.49, 16.423], [7.496, 9.253, 17.913], [9.685, 5.357, 16.294], [9.868, 2.523, 13.124], [2.848, 6.696, 16.895], [8.299, 1.46, 18.2], [7.766, 4.29, 16.036], [6.402, 7.192, 20.232], [0.519, 2.511, 14.714], [10.041, 0.568, 18.075], [4.928, 2.187, 15.176], [1.269, 4.38, 18.306], [8.912, 9.802, 14.82], [9.643, 9.677, 10.914], [4.736, 0.388, 14.291], [9.844, 8.544, 13.403], [8.741, 3.889, 13.912], [5.405, 7.377, 18.026], [6.983, 3.961, 12.789], [1.575, 3.939, 15.456], [8.522, 7.738, 15.504]]}, "structure_after_r2SCAN": {"cell_angstrom": [10.5, 10.5, 29.0], "elements": "O O O Si O O Si O O Si Si Si O O Si Si O Si O Si O Si Si Si O O Si O Si O O O Si Si O O Si O O Si O O Si O O O O O O O O O O Si O Si Si O O Si O O O O O O O O Si O O O O O O O Hf Hf Hf Hf Hf Hf O Hf O Hf O O O O Hf O Hf O O O Hf O O Hf O O O O O O Hf Hf O O O O Hf Hf O O O O O O O O O O Hf O O O O O Hf Hf Hf Hf O Hf O Hf O O O O O Hf O Te O O Te O O Sc O O Te Sc O Sc O O O O O Sc Te O", "tags": "1001000010000011101111011111001000101000010000101111001100011000011101012112222121111112122211222211221111112121212121112122212122112222121212211111111111111111111111", "positions_angstrom": [[1.122, 10.389, 12.493], [1.394, 6.51, 7.278], [8.62, 4.161, 5.021], [0.652, 6.606, 10.813], [8.257, 10.079, 8.56], [5.277, 7.773, 5.493], [3.845, 8.242, 6.06], [9.301, 0.424, 6.459], [5.087, 8.353, 10.029], [4.896, 7.31, 8.771], [1.675, 0.043, 8.646], [8.517, 4.153, 8.149], [9.757, 8.275, 7.192], [2.667, 0.768, 7.609], [8.243, 9.464, 10.107], [6.953, 1.679, 10.82], [6.341, 3.46, 14.507], [6.628, 7.547, 6.346], [4.29, 5.954, 9.459], [2.506, 0.185, 11.696], [4.012, 2.251, 9.733], [5.518, 9.49, 14.194], [4.367, 3.67, 6.064], [4.666, 8.368, 11.623], [7.988, 7.825, 10.271], [9.756, 6.075, 11.489], [8.263, 6.206, 10.701], [1.126, 7.98, 11.51], [2.022, 5.938, 5.896], [6.277, 7.185, 7.913], [5.802, 8.829, 12.677], [3.202, 4.806, 5.929], [3.911, 0.792, 6.599], [8.727, 9.536, 7.11], [6.553, 2.331, 9.376], [3.847, 7.892, 7.664], [0.131, 9.165, 12.034], [3.892, 2.138, 5.641], [4.679, 3.568, 7.653], [0.535, 7.675, 7.999], [0.061, 2.708, 6.19], [5.648, 2.188, 11.784], [7.195, 4.681, 5.691], [7.486, 8.92, 6.279], [1.434, 8.998, 8.242], [0.747, 5.16, 5.179], [3.19, 7.077, 19.562], [3.81, 9.864, 5.818], [0.082, 6.983, 9.356], [7.21, 0.076, 10.787], [5.009, 8.203, 15.072], [3.035, 1.685, 12.062], [7.202, 4.192, 7.229], [10.064, 4.243, 5.84], [7.183, 5.671, 11.757], [3.573, 5.675, 10.914], [5.148, 2.332, 8.581], [7.341, 6.294, 5.63], [0.371, 0.977, 8.445], [4.116, 2.606, 11.299], [2.163, 0.171, 10.135], [2.702, 7.331, 5.306], [9.688, 4.899, 7.292], [8.979, 2.593, 8.265], [5.714, 4.137, 5.213], [1.945, 5.634, 10.757], [4.017, 4.214, 11.51], [8.31, 5.106, 9.46], [9.943, 1.676, 7.314], [4.055, 6.869, 11.899], [5.21, 1.019, 7.595], [3.529, 9.482, 11.895], [9.993, 0.676, 23.692], [6.547, 9.627, 19.988], [3.262, 3.284, 14.611], [1.244, 3.07, 21.676], [2.997, 4.487, 22.158], [1.244, 1.824, 23.264], [8.25, 7.069, 23.267], [9.992, 5.284, 18.155], [6.496, 4.488, 22.157], [8.27, 2.717, 19.57], [4.687, 4.494, 18.2], [8.084, 8.265, 19.57], [8.982, 0.92, 13.467], [10.002, 6.599, 14.542], [1.776, 9.006, 17.644], [8.255, 8.318, 21.685], [6.843, 5.734, 16.36], [1.246, 5.597, 21.877], [9.997, 9.733, 22.17], [1.248, 8.319, 21.684], [1.299, 2.761, 19.468], [5.625, 1.752, 16.811], [10.0, 8.365, 23.647], [2.995, 8.367, 23.64], [8.245, 1.822, 23.262], [2.994, 3.12, 23.633], [9.988, 9.021, 19.962], [6.533, 5.588, 18.517], [9.994, 3.118, 23.638], [4.745, 0.349, 21.874], [9.931, 0.038, 15.994], [8.482, 6.582, 18.51], [6.339, 1.766, 19.496], [0.732, 7.756, 15.433], [4.791, 8.397, 19.476], [2.889, 5.536, 18.403], [4.747, 5.601, 21.869], [9.879, 4.246, 19.905], [6.493, 3.118, 23.628], [2.926, 4.288, 20.077], [2.994, 9.735, 22.166], [6.602, 7.804, 16.277], [3.0, 5.924, 23.686], [6.578, 4.223, 20.048], [8.248, 0.345, 21.878], [10.034, 1.686, 19.816], [0.74, 1.906, 17.562], [3.07, 1.867, 19.301], [2.995, 0.679, 23.689], [8.07, 2.607, 11.492], [1.243, 0.347, 21.879], [4.743, 3.075, 21.674], [6.495, 9.736, 22.166], [8.127, 3.982, 17.898], [6.497, 5.925, 23.685], [4.826, 9.684, 17.926], [8.251, 3.07, 21.676], [8.248, 5.598, 21.874], [6.384, 0.351, 18.022], [4.658, 2.962, 19.587], [4.744, 1.825, 23.258], [4.748, 7.071, 23.264], [9.996, 5.923, 23.69], [9.997, 4.484, 22.162], [6.903, 9.777, 15.022], [1.247, 7.07, 23.268], [0.835, 6.621, 18.729], [6.498, 8.367, 23.638], [3.028, 9.498, 20.095], [4.746, 8.323, 21.682], [6.493, 0.678, 23.686], [1.441, 8.344, 19.589], [1.019, 5.217, 13.889], [2.458, 8.274, 16.078], [7.556, 9.047, 17.661], [9.672, 5.241, 16.037], [9.882, 2.437, 12.948], [2.818, 6.505, 16.566], [8.363, 1.264, 17.924], [7.814, 4.146, 15.868], [6.451, 7.033, 19.963], [0.577, 2.457, 14.478], [10.128, 0.434, 17.833], [4.91, 2.131, 15.085], [1.345, 4.254, 18.026], [8.859, 9.701, 14.666], [9.696, 9.703, 10.808], [4.674, 0.345, 14.182], [9.8, 8.511, 13.227], [8.797, 3.846, 13.729], [5.357, 7.154, 17.792], [6.998, 3.919, 12.711], [1.61, 3.928, 15.171], [8.382, 7.59, 15.162]]}, "run_times": ["melt and quench of 2 cells with the learned potential PET-MAD, 64 runs (166 atoms): 2,055 to 4,814 s each on 4 vCPUs (AMD EPYC, Intel Xeon).", "r²SCAN relaxation, 128 runs (166 atoms): 116 to 928 s each on 16 vCPUs (AMD EPYC, Intel Xeon).", "HSE06 single point, 4 runs (166 atoms): 445 to 542 s each on 16 vCPUs (AMD EPYC)."]}